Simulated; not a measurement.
{"step": "Zn(C2H5)* + H* → Zn* + C2H6*", "face": "Mo(110)", "about": "Part of a network of reactions for the thermal atomic layer deposition of Mo on itself. The slab was cut from the crystal at rev-vdW-DF2's lattice (a = 3.149 Å), and is 6.7 Å thick, with its lowest 50% of atoms held. In rev-vdW-DF2's tests of this slab with Cl, CO and an adatom, a finer k-mesh than the energies' moved an energy of adsorption by up to 0.03 eV (1.5%), a wider cell (where the site was the same) by 0.02 eV (0.8%), and more held layers by 0.02 eV (0.9%), where the percentages are of those energies' mean size. ", "method": "Plane-wave PAW DFT in our DFT code. rev-vdW-DF2 made the structures and vibrations, from starts that learned potentials proposed, and r²SCAN+rVV10, optB88-vdW and RPBE are single points on those structures. optB88-vdW is close kin to rev-vdW-DF2, so their agreement shows little, and RPBE has no dispersion, so it binds large fragments too weakly. A star marks what is adsorbed. Each fragment is alone in its cell on a clean face, where a film that grows is crowded and rough. Energies are electronic, with no zero-point energy unless they say so. The slab is Mo64, with its lowest 32 atoms held, in a cell of 1.12 nm² by 25 Å, with a dipole correction. Its k-mesh is 2×2 shifted for structures and 3×3 for energies, which are extrapolated from a Gaussian smearing of 0.2 eV. Each energy had a search for lower electronic states. rev-vdW-DF2's also tested for a magnet, and the other methods have spin only where it found one. Wavenumbers are with the slab held still, so by the reduced mass the stretch of a bond to one of its atoms is too low, by up to about half where that atom is much the lighter. Reactants and products are each at their lowest found, and apart, from runs that aren't among those timed here. Atoms count as bonded within 1.22 times the sum of their covalent radii plus 0.1 Å, and hollows of different stacking aren't told apart.", "search": "The learned potential PET-MAD began 36 scans and 80 guesses with the bonds half made, and refined the lowest. Another learned potential climbed from 32 copies of the lowest tops. DFT tried 2 of the lowest paths, and a lower one may exist. Moves between sites and conformers are taken to be faster than the step. One calculator jumped between all these structures, which is the likely cause of any warning on its trajectory's energy.", "known_errors": ["Against 15 barriers of small molecules on Ru, Rh, Ir and NiAl, derived from measurements (three are those of functionals that match molecular beams, one of them RPBE), the mean absolute error was 0.41 eV (46% of the mean size) in rev-vdW-DF2, 0.50 (55%) in r²SCAN+rVV10, 0.35 (39%) in optB88-vdW and 0.16 (18%) in RPBE. On average rev-vdW-DF2 put the 7 from the gas 0.56 eV (77%) too low, the 5 splittings on the surface 0.29 eV (31%) too low and the 3 recombinations 0.28 eV (22%) too high. In rev-vdW-DF2, 29 differences between them of over 0.2 eV (0.87 on average) were 58% off, and 86% had the right sign. So rev-vdW-DF2 missed our pass mark (0.2 eV and 25%, with differences under 50% off and 85% right in sign). RPBE met it. Trends between faces are barely tested. No measured case had a halogen, a precursor or a large ligand, or was on Mo or a silicide.", "In all 26 whole reactions that were checked against tabulated enthalpies (of metal halides, carbonyls and RuO₄), all four methods put the way from the gaseous precursor to the film too far uphill, by a mean 1.6 to 1.9 eV a molecule (47% to 57% of the mean size). Their spread doesn't show this error, and how it's shared among the steps is unknown.", "A random 162 steps were searched again on PET-MAD alone, about three times as hard and from another seed. In rev-vdW-DF2 its top was over 0.1 eV lower (about 14% of a typical barrier) in 24, and that much higher in 11. Only 10 of the lower ones were converged saddles that lead to the products, and those were at most 0.5 eV lower.", "As a test of the program alone, VASP made r²SCAN+rVV10 single points on the same structures for 1099 steps of smaller fragments without spin. Its barriers differed from our DFT code's by a mean 0.004 eV (0.6% of their mean size), and by at most 0.03."], "outcome": "On the lowest proposed path DFT couldn't converge this step's saddle, so the barrier is only an estimate, which may be too high or too low. The top is no stationary point: DFT relaxed it with its reacting coordinates held where PET-MAD's path was highest, and with springs on any other bond within the adsorbate that was about to part. ", "reaction_energy_eV": {"rev-vdW-DF2": -0.03, "r²SCAN+rVV10": 0.09, "optB88-vdW": -0.06, "RPBE": 0.08, "range": "0.15 eV, of values near zero (0.15 eV without RPBE)", "signs": "differ"}, "in_rev-vdW-DF2": {"apart": {"Zn(C2H5)*": "Zn to 3 Mo", "H*": "H to 3 Mo", "Zn*": "Zn to 4 Mo", "C2H6*": "no bond to the slab"}, "at_the_top": {"bonds_to_the_slab_Å": {"Zn1–Mo(s)": [2.61, 2.62, 2.96, 3.02], "C2–Mo(s)": [2.36, 2.5, 2.52], "C5–Mo(s)": [2.5], "H8–Mo(s)": [2.03], "H9–Mo(s)": [1.93, 1.94, 2.05]}, "own_bonds_Å": {"C2–H3": 1.12, "C2–H4": 1.12, "C2–C5": 1.57, "C5–H6": 1.1, "C5–H7": 1.1, "C5–H8": 1.15}, "bader_charge_e": -0.76, "bader_charges_e": {"Zn1": -0.1, "C2": -0.4, "H3": 0.02, "H4": 0.03, "C5": -0.06, "H6": 0.03, "H7": 0.03, "H8": -0.05, "H9": -0.26}, "work_function_eV": {"clean": 4.84, "with_it": 4.18}, "d_band_centre_of_the_bonded_atoms_when_clean_eV": -0.21, "largest_move_of_a_slab_atom_Å": 0.1, "wavenumbers_cm-1": "289i 31 43 103 154 196 214 251 296 466 604 763 870 938 971 1086 1244 1292 1350 1369 1468 1532 2358 2695 2729 2956 3033", "structure_Å": "Zn1 0.00 0.00 2.05; C2 1.33 -4.81 1.86; H3 2.28 -4.38 2.27; H4 1.26 -5.85 2.27; C5 0.18 -4.03 2.60; H6 -0.46 -4.72 3.16; H7 0.61 -3.25 3.25; H8 -0.57 -3.41 1.97; H9 2.27 -5.46 1.02; Mo(s) 0.98 1.30 0.00; Mo(s) 1.86 -1.27 0.04; Mo(s) -1.77 1.28 0.05; Mo(s) -0.88 -1.32 -0.03; Mo(s) 2.78 -3.86 0.03; Mo(s) 0.95 -6.47 0.03; Mo(s) 0.05 -3.89 0.10; Mo(s) 3.72 -6.47 -0.02"}}, "run_times": ["a search for a fragment's poses with the learned potential PET-MAD (72 atoms): 398 s on 16 vCPUs (AMD EPYC).", "a search for a step's saddles with the learned potential PET-MAD (73 atoms): 3,301 s on 16 vCPUs (AMD EPYC).", "rev-vdW-DF2 search for a saddle and its ends in our DFT code, with the learned potential PET-MAD choosing the steps (73 atoms): 5,710 s on 16 vCPUs (AMD EPYC).", "rev-vdW-DF2 relaxation of a slab in our DFT code (64 atoms): 29 s on 16 vCPUs (AMD EPYC).", "rev-vdW-DF2 single point on a slab in our DFT code, with a search for lower electronic states, 3 runs (64 to 73 atoms): 20 to 513 s each on 16 vCPUs (AMD EPYC).", "r²SCAN+rVV10 single point on a slab in our DFT code, with a search for lower electronic states, 2 runs (64 to 73 atoms): 166 to 208 s each on 16 vCPUs (AMD EPYC).", "optB88-vdW single point on a slab in our DFT code, with a search for lower electronic states, 2 runs (64 to 73 atoms): 41 to 93 s each on 16 vCPUs (AMD EPYC).", "RPBE single point on a slab in our DFT code, with a search for lower electronic states, 2 runs (64 to 73 atoms): 45 to 77 s each on 16 vCPUs (AMD EPYC).", "searches for saddles and their ends with a learned potential, and not DFT (73 atoms): 37 s on one shared H100.", "rev-vdW-DF2 force constants of an adsorbate by finite differences in our DFT code, 2 runs (73 atoms): 495 to 749 s each on 16 vCPUs (AMD EPYC, Intel Xeon)."]}